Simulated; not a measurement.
{"formula": "Hf2AgAu3", "space_group": "P4mm", "property": "Mössbauer parameters", "of": {"nucleus": "197Au"}, "method": {"name": "r²SCAN", "program": "dft", "known_error": "Those of linear gold(I) were 11 to 38% too small, and those of square-planar gold(III) up to 1.9 mm/s off, most of all where the measured one is near zero. These runs use the DFT code's usual PAW data, as the ground state did."}, "notes": ["The hyperfine field rests on the calculated magnetic order, leaves out its orbital and dipolar parts, which can be as large, and isn't given as a value. It has hardly been tested at this nucleus, and may be several times off.", "Spin–orbit coupling is left out, which can move the gradients at and beside Hf and Au. In our tests it moved some heavy elements' by next to nothing, and Bi's in Bi₂Se₃ by over half.", "The gradients are those of the magnetic state, whose order, uneven filling of the orbitals or slight distortion can give a site a gradient or an asymmetry that the structure's symmetry forbids.", "The line was fitted to shifts from −1.47 to +2.45 mm/s, so one outside that range may be further off."], "caution": "Some of these results are doubtful; see the notes after them.", "structure": {"cell": {"a": 3.545, "c": 8.769}, "sites": [["Hf", "1a", 0, 0, 0], ["Hf", "1b", 0.5, 0.5, 0.4937], ["Ag", "1a", 0, 0, 0.6693], ["Au", "1a", 0, 0, 0.3336], ["Au", "1b", 0.5, 0.5, 0.1642], ["Au", "1b", 0.5, 0.5, 0.8272]], "relaxed_in": "r²SCAN", "starting_structure": "a calculated one from the Open Quantum Materials Database"}, "values": {"sites": {"Au1": {"isomer_shift_mm_per_s": null, "quadrupole_splitting_mm_per_s": -0.88, "Vzz_1e21_V_per_m2": -8.32, "asymmetry": 0, "Vzz_axis": "along c (along its bonds to Ag and Hf)", "contact_hyperfine_field_T": null}, "Au2": {"isomer_shift_mm_per_s": null, "quadrupole_splitting_mm_per_s": -0.57, "Vzz_1e21_V_per_m2": -5.36, "asymmetry": 0, "Vzz_axis": "along c (along its bonds to Au and Hf)", "contact_hyperfine_field_T": null}, "Au3": {"isomer_shift_mm_per_s": null, "quadrupole_splitting_mm_per_s": -0.21, "Vzz_1e21_V_per_m2": -2.02, "asymmetry": 0, "Vzz_axis": "along c (along its bonds to Au and Hf)", "contact_hyperfine_field_T": null}}}, "ground_state": {"method": "r²SCAN", "program": "dft", "energy_above_hull_meV_per_atom": 42, "magnetic_order": "antiferromagnetic", "kind_of_order_is_decided_in_this_method": false}, "notes_on_the_results": {"notes": ["The parameters are for atoms at rest. Velocities are for the γ ray of 77.3 keV. The splitting has the sign of eQVzz, for the ground level's tabulated quadrupole moment Q of +547 mb (Stone, IAEA, INDC(NDS)-0833, 2021). A site's number counts its element's sites in the structure's order.", "At Au1 the isomer shift comes out as +4.57 mm/s.", "At Au1 the calculation gives a contact hyperfine field of size 17.0 T.", "At Au2 the isomer shift comes out as +4.39 mm/s.", "At Au2 the calculation gives a contact hyperfine field of size 7.2 T.", "At Au3 the isomer shift comes out as +4.15 mm/s.", "At Au3, a coarser mesh of k-points changes the quadrupole splitting by 0.02 mm/s.", "At Au3 the calculation gives a contact hyperfine field of size 10.6 T.", "By Löwdin's projections in the DFT code, Au1's d orbitals hold 9.54 electrons, and dxy + dx²−y² − (dxz + dyz)/2 − dz² is +0.05, with z along the axis of Vzz; Au2's d orbitals hold 9.54 electrons, and dxy + dx²−y² − (dxz + dyz)/2 − dz² is +0.05, with z along the axis of Vzz; Au3's d orbitals hold 9.57 electrons, and dxy + dx²−y² − (dxz + dyz)/2 − dz² is +0.06, with z along the axis of Vzz. These counts move charge from anions to cations, so they compare only between sites with like neighbours, and to about 0.03 electron. A positive imbalance makes Vzz more positive, but uneven p orbitals, which aren't counted, often outweigh it.", "The isomer shift is against a source in Pt, from the density at the nucleus by a straight line that is fitted to the measured shifts of 12 sites. It misses those by nearly a fifth of their range, so the shift isn't given as a value.", "The remaining notes are on the crystal's structure and ground state.", "The magnetic order is undecided, since the lowest states are too close to rank with confidence. DFT often gives a metal weak moments that the real one lacks, so this one's may not be real."]}, "run_times": {"this_property": ["r²SCAN single point with electric field gradients (12 atoms, 900 k-points, spin-polarised): 1.9 min on 16 vCPUs (Intel Xeon).", "r²SCAN single point with electric field gradients on a coarser k-mesh as a check (12 atoms, 392 k-points, spin-polarised): 3.7 min on 4 vCPUs (Intel Xeon).", "r²SCAN single point (12 atoms, 392 k-points, spin-polarised): 64 s on 16 vCPUs (AMD EPYC).", "Together these used 62 vCPU-minutes."]}}